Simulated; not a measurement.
{"formula": "C8H9BrF3NO", "space_group": "P1", "property": "band gap", "method": {"name": "HSE06, without phonons or spin–orbit coupling, but for the values that name the coupling", "program": "dft", "known_error": "In our tests on crystals of molecules or rare-gas atoms, HSE06's gap was 2 to 4.6 eV narrower than our G₀W₀'s and 3.8 narrower than one measured band gap, though 0.3 above one edge of absorption."}, "notes": ["Coordinates of k are in the reciprocal axes of the conventional cell."], "caution": "The crystal's structure or ground state is in some doubt; see the notes after the results.", "values": {"band_gap_eV": 5.27, "gap_type": "indirect", "valence_top_at": "zone-boundary point k = (0, 0, 0.5)", "conduction_bottom_at": "zone-boundary point k = (0, 0.5, 0)", "least_direct_gap_eV": 5.35, "least_direct_gap_at": "zone-boundary point k = (0, 0.5, 0)", "band_gap_with_spin_orbit_eV": 5.26}, "structure": {"cell": {"a": 4.954, "b": 7.467, "c": 13.318, "alpha": 102.26, "beta": 92.65, "gamma": 106.15}, "sites": [["C", "1a", 0, 0, 0], ["C", "1a", 0.0297, 0.9587, 0.4654], ["C", "1a", 0.0701, 0.3502, 0.3986], ["C", "1a", 0.1047, 0.4802, 0.3234], ["C", "1a", 0.174, 0.1399, 0.9664], ["C", "1a", 0.2308, 0.7697, 0.902], ["C", "1a", 0.2902, 0.9011, 0.8277], ["C", "1a", 0.3666, 0.113, 0.8847], ["C", "1a", 0.5399, 0.4031, 0.6808], ["C", "1a", 0.583, 0.2983, 0.7657], ["C", "1a", 0.6476, 0.2579, 0.2284], ["C", "1a", 0.7057, 0.1159, 0.262], ["C", "1a", 0.819, 0.4636, 0.2688], ["C", "1a", 0.8986, 0.8422, 0.5437], ["C", "1a", 0.9435, 0.1386, 0.3421], ["C", "1a", 0.9778, 0.7927, 0.9585], ["H", "1a", 0.1074, 0.0858, 0.304], ["H", "1a", 0.102, 0.8691, 0.7733], ["H", "1a", 0.1916, 0.6208, 0.8602], ["H", "1a", 0.2117, 0.6284, 0.364], ["H", "1a", 0.1634, 0.2426, 0.7866], ["H", "1a", 0.2718, 0.366, 0.4415], ["H", "1a", 0.2381, 0.4392, 0.2649], ["H", "1a", 0.4146, 0.805, 0.9593], ["H", "1a", 0.4623, 0.881, 0.7824], ["H", "1a", 0.4748, 0.2251, 0.1679], ["H", "1a", 0.5857, 0.1625, 0.921], ["H", "1a", 0.6455, 0.9978, 0.4333], ["H", "1a", 0.6996, 0.538, 0.3213], ["H", "1a", 0.7811, 0.7221, 0.9068], ["H", "1a", 0.8443, 0.5339, 0.2041], ["H", "1a", 0.9294, 0.3871, 0.455], ["H", "1a", 0.8744, 0.0358, 0.0616], ["H", "1a", 0.9579, 0.7219, 0.023], ["O", "1a", 0.2816, 0.9872, 0.4553], ["O", "1a", 0.8211, 0.2891, 0.7872], ["N", "1a", 0.3543, 0.2287, 0.8098], ["N", "1a", 0.8487, 0.0204, 0.4156], ["Br", "1a", 0.2113, 0.4018, 0.0306], ["Br", "1a", 0.4914, 0.8554, 0.1999], ["F", "1a", 0.0743, 0.753, 0.574], ["F", "1a", 0.2675, 0.3719, 0.648], ["F", "1a", 0.6696, 0.3475, 0.5994], ["F", "1a", 0.6513, 0.7094, 0.5033], ["F", "1a", 0.6556, 0.5937, 0.7165], ["F", "1a", 0.8475, 0.959, 0.6277]], "relaxed_in": "r²SCAN+rVV10", "starting_structure": "a measured one from the Crystallography Open Database"}, "ground_state": {"method": "r²SCAN+rVV10", "program": "dft", "energy_above_hull_meV_per_atom": 280, "band_gap_eV": 4.33, "magnetic_order": "none"}, "notes_on_the_results": {"notes": ["The gap with spin–orbit coupling is HSE06's, less the 0.01 eV that the coupling takes from the gap in r²SCAN on this structure.", "The remaining notes are on the crystal's structure and ground state.", "The crystal's relaxation moved far from the starting structure.", "Its volume ends 8% smaller than in the measured structure from which it began. The calculation leaves out thermal and zero-point expansion."]}, "run_times": {"this_property": ["HSE06 single point with band energies (46 atoms, 18 k-points, bands at 6 k-points): 36 s on 16 vCPUs (AMD EPYC).", "r²SCAN single point, 2 runs (46 atoms): 11 s (24 k-points) and 32 s (112 k-points) on 16 vCPUs (AMD EPYC).", "r²SCAN single point with band energies, 3 runs (46 atoms, 24 k-points): from 19 s (bands at 30 k-points) to 43 s (bands at 107 k-points) on 16 vCPUs, summing to 91 s.", "r²SCAN+SOC single point with band energies (46 atoms, 24 k-points, with a search for the band edges over many further k-points): 68 s on 16 vCPUs (AMD EPYC).", "Together these used 63 vCPU-minutes.", "Of these, the runs added for a study of the band edges with spin–orbit coupling (methods run: r²SCAN, r²SCAN+SOC) used 54 vCPU-minutes.", "A calculation may also rest on runs that weren't added for it."]}}